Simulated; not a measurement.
{"material": "amorphous Sb₁₄Te₈₆", "nominal_atomic_percent": {"Sb": 14.0, "Te": 86.0}, "how_its_cells_were_made": "A learned potential (a NEP) cooled 6 melts of about 100 atoms (starting temperature 1200 K) at 0.7 to 2.1 K/ps, under 0.3 GPa, and another, PET-MAD, annealed them. VASP, in r²SCAN+rVV10 without spin, then relaxed each glass's atoms and volume at 0 K. The melts were cooled under a load, which was chosen to bring six trial glasses near their measured densities. So fast a quench leaves more disorder than a real glass has, and the composition may really crystallise or unmix.", "cells": 4, "density": {"method": "The volume that VASP's r²SCAN+rVV10 gave after the learned potential's quench.", "known_error": "It was about 4% under the measured density in 32 chalcogenide glasses and films.", "g_per_cm3": 5.83}, "thermal_conductivity": {"method": "Calculated by the harmonic theory of Allen and Feldman, in r²SCAN+rVV10 without spin, by our plane-wave PAW DFT code. That relaxed each cell's atoms again at its volume, to 0.003 eV/Å, and found its force constants by perturbation theory, at 300 eV and Γ. They were interpolated to 4×4×4 wavevectors. The long-ranged forces of the Born charges are left out in every cell, where the filled and empty levels at that k-point, which may be a defect's, lie within 0.5 eV, and the levels there are smeared by 0.05 eV. A mode's diffusivity sums its couplings to the others by the heat flux, and we gave that sum's delta function a Gaussian's standard deviation of 0.25 meV, which is four spacings of the lower half of the modes. The modes have Bose–Einstein statistics, and the structure is frozen at every temperature. Anharmonicity, the long free paths of sound waves, any electrons' heat and a film's interfaces are left out.", "known_error": "It usually reads low, and it failed its check on changes. For about 35 chalcogenide glasses and films at room temperature, it gave a median of about 0.75 of the measured value, and 0.6 to 1.15 for eight in ten. Most bulk selenides read about 0.7, as did Ge₂Sb₂Te₅, the best-measured film, while one laboratory's films and two Te-rich glasses mostly read high. It followed the changes among bulk Ge–Ga–Se glasses, but among like tellurides it did worse than assuming none. Other temperatures are unchecked, and many such glasses soften or crystallise below 600 K.", "numerical_tests": "In tests on about ten chalcogenide cells, another k-point moved the value at 300 K by up to 4%, and the recommended 500 eV by about 1% at most. Leaving out the Born charges' forces lowered it by 2 to 6%. VASP's force constants, with our own sum, gave 7% more in one cell. Twice the atoms moved GeSe₂'s by −1 ± 3%.", "cautions": ["Some of these results are doubtful; see the notes after them."], "at_300_k_w_per_m_k": 0.149, "its_standard_error_over_the_cells": 0.005, "by_cell_at_300_k_w_per_m_k": {"1": 0.155, "2": 0.135, "3": 0.153, "4": 0.155}, "thermal_diffusivity_at_300_k_mm2_per_s": 0.133, "by_temperature_w_per_m_k": {"100 K": 0.141, "150 K": 0.146, "200 K": 0.148, "250 K": 0.149, "300 K": 0.149, "400 K": 0.15, "500 K": 0.15, "600 K": 0.15}, "notes_on_the_results": {"cautions": ["In cells 1, 3 and 4, some interpolated modes away from Γ are imaginary, and are left out.", "In cell 4, halving or doubling the Gaussian changes the value at 300 K by 20%.", "In cell 4, halving or doubling the Gaussian changes the value at 100 K by 21%.", "Cell 1: It had an imaginary mode of 7.8 cm⁻¹ at Γ, and was pushed along that and relaxed again."]}}, "minimum_thermal_conductivity": {"method": "Cahill and Pohl's formula, for comparison, with the speeds of sound from Voigt's averages of VASP's r²SCAN+rVV10 elastic constants. For those a learned potential proposed how the ions follow a strain.", "known_error": "It reads high. For about 35 chalcogenides, the value at 300 K was a median 1.3 times the measured one, and 1.1 to 2.1 for eight in ten. Such cells' Young's moduli average about 14% under the measured ones, so the speeds are probably a little low.", "longitudinal_and_transverse_speeds_km_per_s": [2.12, 1.14], "at_300_k_w_per_m_k": 0.22, "at_high_temperature_w_per_m_k": 0.22}, "thermodynamics": {"method": "Our harmonic sums over the same r²SCAN+rVV10 modes of our DFT code, at constant volume.", "known_error": "They weren't checked against measurements. They leave out anharmonicity, expansion, the glass transition and the configurational entropy.", "heat_capacity_j_per_g_k": {"100 K": 0.169, "150 K": 0.183, "200 K": 0.189, "250 K": 0.191, "300 K": 0.193, "400 K": 0.194, "500 K": 0.195, "600 K": 0.196}, "vibrational_entropy_at_300_k_j_per_k_and_mole_of_atoms": 52.0, "zero_point_energy_mev_per_atom": 15.8}, "vibrations": {"method": "Our sums over the same harmonic r²SCAN+rVV10 modes and Allen–Feldman diffusivities of our DFT code, with the cells pooled. A participation ratio is 1 where all atoms share a mode's energy equally.", "known_error": "They weren't checked against measurements. In four cells of various glasses, VASP's wavenumbers agreed within about 5 cm⁻¹ (root mean square). So small a cell describes the lowest band poorly, and overstates a localised mode's participation ratio.", "columns": ["per cent of the modes", "their mean diffusivity in mm²/s", "per cent of the conductivity at 300 K", "their mean participation ratio at Γ"], "by_wavenumber_per_cm": {"0 to 20": [4.6, 0.491, 17.2, 0.42], "20 to 40": [14.5, 0.255, 28.2, 0.52], "40 to 60": [17.8, 0.177, 24.0, 0.5], "60 to 80": [16.0, 0.115, 14.0, 0.42], "80 to 100": [11.0, 0.075, 6.2, 0.29], "100 to 120": [8.7, 0.059, 3.9, 0.21], "120 to 140": [8.4, 0.048, 3.0, 0.2], "140 to 160": [11.5, 0.032, 2.7, 0.19], "160 to 180": [7.2, 0.015, 0.8, 0.12], "180 to 200": [0.3, 0.0, 0.0, 0.02]}}, "notes_on_the_results": {"remarks": ["3 of the 6 melts showed Bragg peaks at first, and ended amorphous only when cooled again, faster.", "2 of the 6 melts ended with crystallites or stacked layers, and are left out."]}, "run_times": ["r²SCAN+rVV10 relaxation, perturbation theory and Allen–Feldman sums in our DFT code, 4 runs (100 atoms): 3,497 to 6,414 s each on 16 vCPUs (AMD EPYC)."]}